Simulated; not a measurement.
{"formula": "U3Sb4", "space_group": "I-43d", "property": "relaxed structure and formation energy", "method": {"name": "r²SCAN+rVV10", "program": "dft", "known_error": "On compounds of Pa to Cm in our tests, with or without rVV10, it missed over 50 measured formation enthalpies by 0.07 to 0.08 eV per atom and 147 volumes by 2.2% on average."}, "notes": ["A learned potential took the relaxation's first steps, and DFT finished it. No distortion of lower symmetry was looked for, except any that an order of spins or orbitals brings, so the crystal may be unstable against one.", "The values with spin–orbit coupling rest on a further run, with no atom moved and the spins started along c. All the others leave it out. With Pa to Cm we haven't tested the coupling's effect on the formation energy, which can differ much between functionals.", "The hull is built from a list of measured and predicted phases of these elements, in the same method. Most of those were relaxed by a learned potential and then loosely by DFT, which in a few left the potential's cell as it was.", "In our tests the cohesive energies of Th to Cm missed by up to 1 eV per atom.", "The states at the Fermi level are averaged over about 0.1 eV.", "The formation energy is relative to α-U and rhombohedral Sb.", "Our list of phases has no other structure of this formula, so none was compared.", "A partly filled 5f shell has several states in r²SCAN, and a calculation can end in one that is up to 0.1 eV per atom above the lowest, with another gap and another ranking of the magnetic orders. In our tests, r²SCAN's volumes for metals with moments on uranium ran from 4% too small to 7% too large.", "The moments on uranium are the spins alone, without the orbital moment, which opposes the spin and is usually as large or larger. The real moments on uranium, and their order, may be quite different, and in many such metals they vanish.", "Uranium has no stable isotope, so this crystal is radioactive.", "DFT can miss strong correlation in the 5f bands of uranium, so the real states at the Fermi level may be quite different.", "r²SCAN+rVV10 can give a metal moments that are too large, or that the real one lacks, and can choose the wrong order."], "caution": "Some of these results are doubtful; see the notes after them.", "structure": {"cell": {"a": 9.207}, "sites": [["U", "12a", 0.375, 0, 0.25], ["Sb", "16c", 0.079, 0.079, 0.079]], "relaxed_in": "r²SCAN+rVV10", "before_relaxation": {"source": "a measured one from the Crystallography Open Database", "space_group": "I-43d", "cell": {"a": 9.112}, "sites": [["U", "12a", 0.375, 0, 0.25], ["Sb", "16c", 0.083, 0.083, 0.083]]}}, "values": {"formation_energy_eV_per_atom": -0.59, "energy_above_hull_meV_per_atom": 29, "cohesive_energy_eV_per_atom": 4.76, "band_gap_eV": 0.0, "states_at_fermi_level_per_eV_per_atom": 0.65, "unenhanced_sommerfeld_coefficient_mJ_per_K2_per_mol_of_atoms": 1.54, "density_g_per_cm3": 10.22, "volume_Å3_per_atom": 27.87, "magnetic_order": "ferrimagnetic", "kind_of_order_is_decided_in_this_method": true, "net_moment_μB_per_formula_unit": 2.36, "formation_energy_with_spin_orbit_eV_per_atom": -0.601, "band_gap_with_spin_orbit_eV": 0.0, "states_at_fermi_level_with_spin_orbit_per_eV_per_atom": 0.7, "dimensions_of_bonding": 3, "is_polar": false, "nearest_neighbours_Å": {"U–Sb": 3.14}, "neighbours": {"U": "8 Sb (4 at 3.14 and 4 at 3.23 Å)", "Sb": "6 U (3 at 3.14 and 3 at 3.23 Å) and 3 Sb at 3.47 Å"}, "lowest_mixture_of_other_formulas": [{"formula": "U4Sb5", "space_group": "P6_3/mcm", "share_of_atoms": 0.857, "formation_energy_eV_per_atom": -0.635, "structure_is_by_analogy": true}, {"formula": "USb2", "space_group": "P4/nmm", "share_of_atoms": 0.143, "formation_energy_eV_per_atom": -0.524, "structure_is_from": "the Materials Project"}], "energy_above_that_mixture_meV_per_atom": 29}, "measured": ["Measured at an unlisted temperature: a = 9.112 Å (Bulletin de l'Academie Polonaise des Sciences, Serie des Sciences Chimiques 12, 687, 1964; COD 1539257). The relaxed volume is 3.2% larger. In the measured cell, the relaxed fractional coordinates put every atom within 0.07 Å of its measured place.", "The measured magnetic order is ferromagnetic (quoted by Wiśniewski and Henkie, Materials Science-Poland, 2007).", "A real order can be non-collinear, or repeat over a longer distance than any of the few arrangements that are calculated.", "Measured: formation enthalpy -451.9 kJ/mol (298.15 K, direct reaction calorimetry).", "Measured: formation enthalpy -451.9 kJ/mol, or -0.6691 eV/atom (298.15 K, direct reaction calorimetry).", "Measured: formation enthalpy -450 kJ/mol, or -0.67 eV/atom (298.15 K, direct reaction calorimetry).", "Measured: saturation moment per atom 0.686 μB (Th3P4 type).", "Measured: volume 27.02 Å³/atom (diffraction).", "Measured: volume 26.87 Å³/atom (diffraction)."], "notes_on_the_results": {"notes": ["The relaxed crystal is itself among the listed phases, one from the Materials Project, and the Materials Project or the COD lists a sample in its space group.", "In its magnetic order, a distortion strains the crystal by up to 0.3% and shifts atoms by up to 0.03 Å, which is averaged out in the structure that is given."]}, "run_times": {"relaxation_and_ground_state": ["r²SCAN+rVV10 single point, 4 runs (14 atoms): from 41 s (5×5×5 k-mesh, light settings) to 2.8 min (108 k-points, spin-polarised, light settings) on 4 vCPUs (AMD EPYC), summing to 7.5 min.", "r²SCAN+rVV10 single point, 11 runs (spin-polarised): from 65 s (14 atoms, 6×6×6 k-mesh, light settings) to 28 min (28 atoms, 54 k-points, light settings) on 16 vCPUs (AMD EPYC), summing to 75 min.", "r²SCAN+rVV10 single point (14 atoms, 256 k-points, spin-polarised): 12 min on 32 vCPUs (AMD EPYC).", "r²SCAN+rVV10 relaxation, 3 runs (14 atoms, 5×5×5 k-mesh, spin-polarised): from 2.9 min (5 steps) to 17 min (6 steps) on 16 vCPUs (AMD EPYC), summing to 27 min.", "r²SCAN+rVV10 single point, with its SCF unconverged, 2 runs (14 atoms, spin-polarised): 5.2 min (5×5×5 k-mesh, light settings) and 13 min (256 k-points) on 16 vCPUs (AMD EPYC).", "r²SCAN+rVV10 single point with band energies (14 atoms, 256 k-points, bands at 71 k-points, spin-polarised): 4.6 min on 16 vCPUs (AMD EPYC).", "r²SCAN+rVV10 single point with density of states (14 atoms, 4×4×4 k-mesh, 8×8×8 k-mesh for the density of states, spin-polarised): 2.1 min on 16 vCPUs (AMD EPYC).", "r²SCAN+rVV10+SOC single point with density of states (14 atoms, 4×4×4 k-mesh, 8×8×8 k-mesh for the density of states): 2.2 h on 16 vCPUs (AMD EPYC).", "Together these used 75 vCPU-hours."]}}